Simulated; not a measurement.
{"formula": "CuCoP2O7", "space_group": "P1", "property": "relaxed structure and formation energy", "method": {"name": "r²SCAN+U (U = 2.3 eV on Co)", "program": "dft", "known_error": "On oxides and halides with a U in our tests, it missed measured formation enthalpies by 0.03 eV per atom and volumes by 1% on average. Its competing phases and elements may have used one too. Put on one zero, their energies agreed within 0.13 meV per atom in nine of ten, but about one magnetic run in fifty ended in another state."}, "notes": ["A learned potential took the relaxation's first steps, and DFT finished it. No distortion of lower symmetry was looked for, except any that an order of spins or orbitals brings, so the crystal may be unstable against one.", "The hull is built from a list of measured and predicted phases of these elements, in the same method. Most of those were relaxed by a learned potential and then loosely by DFT, which in a few left the potential's cell as it was.", "The energies of the metals with a U, and of O₂, F₂ and Cl₂, each have a shift that is fitted to measured formation enthalpies.", "A label such as P1 counts that element's sites, in the structure's order.", "The formation energy is relative to fcc Cu, Co's fitted energy, black P (measured enthalpies usually start from red P or else from white P, which lies higher) and O₂'s fitted energy.", "r²SCAN binds monovalent Cu in oxides too weakly against divalent Cu and the metal, by about 0.1 eV for each Cu atom in our test against measurement. So it makes Cu₂O unstable against CuO and Cu, though the real one is stable.", "Its gap is called direct or indirect in the zone of the magnetic cell, which is twice as large as the crystal's primitive cell and folds its bands.", "r²SCAN+U can choose the wrong magnetic order, or give one to a crystal that really has none.", "With a U, an order of the d orbitals can distort a crystal far more than it really does."], "caution": "Some of these results are doubtful; see the notes after them.", "values": {"formation_energy_eV_per_atom": -2.003, "energy_above_hull_meV_per_atom": 25, "band_gap_eV": 1.3, "gap_is_direct": false, "least_direct_gap_eV": 1.34, "density_g_per_cm3": 4.08, "volume_Å3_per_atom": 10.96, "magnetic_order": "antiferromagnetic", "kind_of_order_is_decided_in_this_method": true, "net_moment_μB_per_formula_unit": 0.0, "dimensions_of_bonding": 3, "is_polar": true, "nearest_neighbours_Å": {"P–O": 1.51, "Cu–O": 1.91, "Co–O": 1.96}, "neighbours": {"Cu": "6 O (4 at 1.91 to 2.06 and 2 at 2.45 to 2.51 Å)", "Co": "6 O (5 at 1.96 to 2.16 and 1 at 2.80 Å) [1 more O at 3.28 Å]", "P1 and P2": "4 O at 1.51 to 1.58 Å", "O1 and O7": "1 P at 1.51 Å, 1 Co at 1.96 to 2.00 Å (P–O–Co 129 to 140°) and 1 Cu at 2.45 to 2.51 Å", "O2": "1 P at 1.51 Å, 1 Cu at 1.91 Å (P–O–Cu 138°) and 1 Co at 2.80 Å", "O3, O5 and O6": "1 P at 1.53 to 1.54 Å, 1 Co at 2.05 to 2.16 Å and 1 Cu at 1.96 to 2.06 Å", "O4": "2 P at 1.57 and 1.58 Å (174° apart)"}, "shortest_distances_of_other_pairs_Å": {"Cu–Co": 3.14}, "lowest_mixture_of_other_formulas": [{"formula": "Co2P2O7", "space_group": "P2_1/c", "share_of_atoms": 0.5, "formation_energy_eV_per_atom": -2.133, "structure_is_from": "the Materials Project"}, {"formula": "Cu2P2O7", "space_group": "C2/c", "share_of_atoms": 0.5, "formation_energy_eV_per_atom": -1.905, "structure_is_from": "the Materials Project"}], "energy_above_that_mixture_meV_per_atom": 17}, "measured": ["Measured: volume 10.79 Å³/atom (293 K, diffraction)."], "structure": {"cell": {"a": 4.555, "b": 5.231, "c": 5.411, "alpha": 101.29, "beta": 100.87, "gamma": 101.12}, "sites": [["Cu", "1a", 0, 0, 0], ["Co", "1a", 0.9897, 0.6456, 0.4066], ["P", "1a", 0.4231, 0.5123, 0.895], ["P", "1a", 0.6038, 0.1, 0.4763], ["O", "1a", 0.2399, 0.6717, 0.7521], ["O", "1a", 0.243, 0.3541, 0.0467], ["O", "1a", 0.2905, 0.9322, 0.3093], ["O", "1a", 0.5323, 0.3089, 0.6952], ["O", "1a", 0.7277, 0.6955, 0.0681], ["O", "1a", 0.7874, 0.932, 0.6183], ["O", "1a", 0.7883, 0.2535, 0.3249]], "relaxed_in": "r²SCAN+U (U = 2.3 eV on Co)", "before_relaxation": {"source": "a calculated one from the Materials Project", "space_group": "C2", "cell": {"a": 6.811, "b": 8.326, "c": 4.593, "beta": 107.4}, "sites": [["Cu", "2a", 0, 0, 0], ["Co", "2a", 0, 0.3768, 0], ["P", "4c", 0.2049, 0.6948, 0.4074], ["O", "2b", 0, 0.7197, 0.5], ["O", "4c", 0.1213, 0.1882, 0.2841], ["O", "4c", 0.1987, 0.5401, 0.2322], ["O", "4c", 0.2197, 0.8456, 0.2187]]}}, "notes_on_the_results": {"notes": ["The crystal's relaxation began in space group C2 with 11 atoms in the primitive cell, and didn't keep that symmetry.", "Through its 6 O, Cu shares edges with 3 Co, and corners with 6 P. Through its 6 O, Co shares edges with 3 Cu, and corners with 6 P. Through its 4 O, each P shares corners with 3 Cu, 3 Co and 1 P (P–O–P 174°).", "The crystal lies 25 meV per atom above another structure of this formula, one built by analogy with a form of ZnCoP₂O₇, in space group P2_1/c. That structure has a formation energy of −2.027 eV per atom and 10.9 Å³ per atom, and is listed with 44 atoms in its primitive cell. On its own mesh of k-points, that structure's gap is 1.4 eV in r²SCAN+U (a full calculation may find another magnetic order, and a gap that differs by about 1 eV).", "Another structure of this formula, one from the Materials Project in space group C2, is level with the crystal, and has nearly the same volume.", "Occupations of the d shells' natural orbitals, out of 1 for each spin, with U = 2.3 eV on Co: Co, majority 1.00 × 3, 0.99 × 2 and minority 1.00, 0.99, 0.12, 0.06, 0.04.", "The electrons with a U may settle in several states, and this is the lowest that a search found in this cell. The orbitals with a U have less symmetry than the starting structure, and the atoms were free to follow.", "The crystal has moments on Cu, which has no U, and in our tests on such compounds the gap in r²SCAN+U was typically a third of HSE06's."]}, "run_times": {"relaxation_and_ground_state": ["r²SCAN+U single point, 8 runs: from 19 s (11 atoms, 80 k-points, spin-polarised) to 45 s (11 atoms, 96 k-points, spin-polarised) on 4 vCPUs (AMD EPYC), summing to 4.2 min.", "r²SCAN+U single point, 25 runs (spin-polarised): from 16 s (11 atoms, 180 k-points, light settings) to 51 s (11 atoms, 384 k-points) on 16 vCPUs (AMD EPYC), summing to 9.9 min.", "r²SCAN+U search for the lowest filling of the orbitals, 3 runs (spin-polarised, light settings): from 81 s (22 atoms, 18 k-points) to 2.1 min (11 atoms, 24 k-points) on 4 vCPUs (AMD EPYC), summing to 5.1 min.", "r²SCAN+U relaxation, 3 runs (spin-polarised): from 18 s (11 atoms, 96 k-points, 4 steps) to 1.8 min (11 atoms, 160 k-points, 19 steps) on 16 vCPUs (AMD EPYC), summing to 2.6 min.", "r²SCAN+U single point with band energies, 3 runs (22 atoms, 168 k-points, spin-polarised): from 33 s (bands at 15 k-points) to 62 s (bands at 153 k-points) on 16 vCPUs (AMD EPYC), summing to 2.2 min.", "Together these used 4.6 vCPU-hours."]}}